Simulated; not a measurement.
{"formula": "SrGeO3", "space_group": "P2_1/c", "property": "effective masses", "method": {"name": "r²SCAN without spin–orbit coupling or phonons, as the bare bands' conductivity masses, averaged over each edge's carriers at 300 K", "program": "The DFT code and BoltzTraP2 26.3.1", "known_error": "We have no test on bands as narrow as its holes', whose masses depend strongly on the functional, and whose real carriers often hop as small polarons, while in our tests the electrons' masses of 12 semiconductors were 8% off HSE06's."}, "notes": ["A carrier's mass is the harmonic mean over directions.", "The distance to the next band is the least at one k-point, among the states within 0.1 eV of the edge.", "Coordinates of k are in the reciprocal axes of the conventional cell.", "The remaining notes are on the crystal's structure and ground state.", "The gap in r²SCAN is typically 20 to 30% too narrow, by our tests."], "caution": "The crystal's structure or ground state is in some doubt; see the notes after the results.", "values": {"electron_mass_mₑ": 0.44, "electron_masses_by_direction_mₑ": {"at 6° from the normal to the ab plane": 0.47, "across that direction": 0.42}, "electron_density_of_states_mass_mₑ": 0.43, "effective_density_of_conduction_states_at_300_K_per_cm3": 7.2e+18, "conduction_bottom_at": "Γ", "distance_to_the_next_conduction_band_eV": 1.62, "hole_mass_mₑ": 9.3, "hole_masses_by_direction_mₑ": {"along b": 6.3, "at 8° from a": 9.2, "at 8° from the normal to the ab plane": 18}, "hole_density_of_states_mass_mₑ": 11, "effective_density_of_valence_states_at_300_K_per_cm3": 9.5e+20, "valence_top_at": "near k = (0.45, 0, −0.55)", "distance_to_the_next_valence_band_eV": 0.0}, "structure": {"cell": {"a": 6.873, "b": 5.049, "c": 10.247, "beta": 117.75}, "sites": [["Sr", "4e", 0.2163, 0.2378, 0.137], ["Ge", "4e", 0.4096, 0.7502, 0.498], ["O", "4e", 0.1763, 0.7419, 0.0245], ["O", "4e", 0.3402, 0.0646, 0.8846], ["O", "4e", 0.4525, 0.5509, 0.8683]], "relaxed_in": "r²SCAN", "starting_structure": "a calculated one from the Alexandria database"}, "ground_state": {"method": "r²SCAN", "program": "dft", "energy_above_hull_meV_per_atom": 79, "magnetic_order": "none"}, "notes_on_the_results": {"notes": ["The remaining notes are on the crystal's structure and ground state.", "The crystal lies 79 meV per atom above another structure of this formula, a measured one (COD 1530475) in space group P-1."]}, "run_times": {"this_property": ["r²SCAN single point with band energies, 6 runs (20 atoms, 36 k-points): from 10 s (bands at 55 k-points) to 24 s (bands at 320 k-points) on 16 vCPUs (AMD EPYC), summing to 97 s.", "r²SCAN single point with band energies (20 atoms, 36 k-points, bands at 1 k-point): 10 s on 4 vCPUs (AMD EPYC).", "BoltzTraP2, band interpolation and Boltzmann transport (20 atoms, 8 bands, 618 irreducible k-points): 24 s on 4 vCPUs (AMD EPYC).", "Together these used 28 vCPU-minutes."]}}